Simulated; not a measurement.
{"formula": "Mg4TeSe3", "space_group": "R3m", "property": "effective masses", "method": {"name": "r²SCAN+rVV10 without spin–orbit coupling or phonons, as the bare bands' conductivity masses, averaged over each edge's carriers at 300 K", "program": "The DFT code and BoltzTraP2 26.3.1", "known_error": "In our tests against HSE06 with spin–orbit coupling, r²SCAN's mean masses were 8% off for the electrons of 12 semiconductors and 13% off for the holes of nine, which were mostly too light."}, "notes": ["A carrier's mass is the harmonic mean over directions.", "The distance to the next band is the least at one k-point, among the states within 0.1 eV of the edge.", "Spin–orbit coupling on its heavy atoms can change the masses markedly.", "Spin–orbit coupling splits a degenerate valence top, and can make the holes' density-of-states mass lighter.", "Values are capped at 50 mₑ. A heavier mass is only rough, and the interpolation's noise can make it far too light.", "The remaining notes are on the crystal's structure and ground state.", "The gap in r²SCAN+rVV10 is typically 20 to 30% too narrow, by our tests.", "With spin–orbit coupling a gap in r²SCAN+rVV10 is usually too narrow, so it needn't be nearer the real one than the gap without."], "structure": {"cell": {"a": 4.278, "c": 42.019}, "sites": [["Mg", "3a", 0, 0, 0], ["Mg", "3a", 0, 0, 0.2403], ["Mg", "3a", 0, 0, 0.4936], ["Mg", "3a", 0, 0, 0.7467], ["Te", "3a", 0, 0, 0.3065], ["Se", "3a", 0, 0, 0.0611], ["Se", "3a", 0, 0, 0.5547], ["Se", "3a", 0, 0, 0.8078]], "relaxed_in": "r²SCAN+rVV10", "starting_structure": "a calculated one, made by putting other elements into a structure from the Materials Project or the Crystallography Open Database and relaxing it with the learned potential PET-OMat"}, "values": {"electron_mass_mₑ": 0.22, "electron_masses_by_direction_mₑ": {"in the ab plane": 0.22, "along c": 0.22}, "electron_density_of_states_mass_mₑ": 0.22, "effective_density_of_conduction_states_at_300_K_per_cm3": 2.5e+18, "conduction_bottom_at": "Γ", "distance_to_the_next_conduction_band_eV": 1.16, "hole_mass_mₑ": 1.0, "hole_masses_by_direction_mₑ": {"in the ab plane": 0.7, "along c": "over 50"}, "hole_density_of_states_mass_mₑ": 2.6, "effective_density_of_valence_states_at_300_K_per_cm3": 1e+20, "valence_top_at": "Γ", "distance_to_the_next_valence_band_eV": 0.0}, "ground_state": {"method": "r²SCAN+rVV10", "program": "dft", "energy_above_hull_meV_per_atom": 38, "magnetic_order": "none"}, "notes_on_the_results": {"notes": ["Holes, whose edge lies at Γ: 0.70 mₑ in the ab plane and 6000 along c, with a harmonic mean of 1.04. Their density-of-states mass, with all bands and valleys, is 2.59 mₑ. Two bands meet at the edge."]}, "run_times": {"this_property": ["r²SCAN+rVV10 single point with band energies, 2 runs (8 atoms, 49 k-points): 17 s (bands at 1 k-point) and 39 s (bands at 30 k-points) on 4 vCPUs.", "r²SCAN+rVV10 single point with band energies, 5 runs (8 atoms, 49 k-points): from 10 s (bands at 159 k-points) to 22 s (bands at 320 k-points) on 16 vCPUs, summing to 76 s.", "BoltzTraP2, band interpolation and Boltzmann transport (8 atoms, 3 bands, 412 irreducible k-points): 11 s on 4 vCPUs (AMD EPYC).", "Together these used 25 vCPU-minutes."]}}